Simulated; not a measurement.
{"formula": "Hg2CdTe3", "space_group": "Cc", "property": "electric field gradients and quadrupole couplings", "method": {"name": "r²SCAN+rVV10", "program": "dft", "known_error": "These runs use's own PAW data, which differ from the ground state's."}, "notes": ["The gradients are for atoms at rest. Vzz is the tensor's principal value of largest size. A coupling is the size of eQVzz/h, for the isotope's tabulated quadrupole moment Q (Stone, IAEA, INDC(NDS)-0833, 2021). A site's number counts its element's sites in the structure's order.", "Spin–orbit coupling is left out, which can move the gradients at and beside Hg and Te. In our tests it moved some heavy elements' by next to nothing, and Bi's in Bi₂Se₃ by over half."], "caution": "Some of these results are doubtful; see the notes after them.", "structure": {"cell": {"a": 7.987, "b": 13.836, "c": 7.992, "beta": 109.48}, "sites": [["Hg", "4a", 0, 0.0832, 0], ["Hg", "4a", 0.0005, 0.25, 0.5005], ["Cd", "4a", -0.0003, 0.4166, 0.9997], ["Te", "4a", 0.3745, 0.4165, 0.1249], ["Te", "4a", 0.3755, 0.0829, 0.1256], ["Te", "4a", 0.3757, 0.2498, 0.6253]], "relaxed_in": "r²SCAN+rVV10", "starting_structure": "a calculated one from the Alexandria database"}, "values": {"sites": {"Hg1": {"Vzz_1e21_V_per_m2": 0.172, "asymmetry": 0.55, "Vzz_axis": "at 52° to its shortest bond (to Te)", "isotope": "201Hg", "quadrupole_coupling_size_MHz": 1.61, "highest_NQR_line_MHz": 0.844}, "Hg2": {"Vzz_1e21_V_per_m2": -0.22, "asymmetry": 0.79, "Vzz_axis": "at 25° to its shortest bond (to Te)", "isotope": "201Hg", "quadrupole_coupling_size_MHz": 2.04, "highest_NQR_line_MHz": 1.12}, "Cd": {"Vzz_1e21_V_per_m2": -0.194, "asymmetry": 0.59}, "Te1": {"Vzz_1e21_V_per_m2": -7.84, "asymmetry": 0.04}, "Te2": {"Vzz_1e21_V_per_m2": -7.48, "asymmetry": 0.98}, "Te3": {"Vzz_1e21_V_per_m2": -7.78, "asymmetry": 0.04}}}, "ground_state": {"method": "r²SCAN+rVV10", "program": "dft", "energy_above_hull_meV_per_atom": 4, "magnetic_order": "none"}, "notes_on_the_results": {"notes": ["We haven't compared a gradient at Hg1 and Hg2 with measurement, so the known error doesn't cover it.", "Where the asymmetry is near 1, Vzz's sign and axis say little.", "The remaining notes are on the crystal's structure and ground state.", "In r²SCAN+rVV10, a gap as narrow as this crystal's is often half the real one, or less."]}, "run_times": {"this_property": ["r²SCAN+rVV10 single point with electric field gradients (12 atoms, 8×8×8 k-mesh): 3.2 min on 16 vCPUs (Intel Xeon).", "r²SCAN+rVV10 single point with electric field gradients on a coarser k-mesh as a check (12 atoms, 240 k-points): 2.9 min on 4 vCPUs (Intel Xeon).", "Together these used 63 vCPU-minutes."]}}